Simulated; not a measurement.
{"formula": "Zr2FeCo2", "space_group": "Immm", "property": "magnetic ground state among collinear orders", "method": {"name": "r²SCAN", "program": "dft", "known_error": "On metals of V to Ni other than oxides and halides in our tests, it told rightly whether a magnet has a net moment or is an antiferromagnet in 82 of 96, made strong magnets' net moments 14% too large on average, and gave moments to 13 of 22 that have no magnetic order. Its competing phases and elements may have used any of our builds. Put on one zero, their energies agreed within 0.13 meV per atom in nine of ten, but about one magnetic run in fifty ended in another state."}, "notes": ["The moments are spins alone, and a site's is that within a sphere whose radius is about 0.4 of its atom's shortest bond.", "r²SCAN puts the magnetic metals Cr, Fe and Co too low in energy beside many of their compounds, so one that has been made can seem unstable, most of all where that element is among its competing phases.", "Plain r²SCAN's moments in the antiferromagnetic metals that we tested were about right where the measured ones are large, but 1 to 2 μB too high where those are about 2 μB or less. Plain r²SCAN also gives moments, small or large, to many metals that have no magnetic order."], "caution": "Some of these results are doubtful; see the notes after them.", "values": {"magnetic_order": "antiferromagnetic", "kind_of_order_is_decided_in_this_method": true, "net_moment_μB_per_formula_unit": 0.0, "site_moments_μB": {"Zr": [0.06, -0.06], "Fe": [2.77, -2.77], "Co": [1.19, -1.19]}, "list_of_orders": [{"order": "the ground state's order (spins opposed in none of the Co–Co pairs at 2.38 Å, none of the Fe–Fe pairs at 3.77 Å, all of the Co–Fe pairs at 4.19 Å, none at 4.21 Å, all of the Fe–Fe pairs at 5.13 Å and none at 5.15 Å)", "energy_meV_per_magnetic_atom": -17.0}, {"order": "spins opposed in all of the Co–Co pairs at 2.38 Å, none of the Fe–Fe pairs at 3.77 Å, half of the Co–Fe pairs at 4.19 Å, all at 4.21 Å, half of the Fe–Fe pairs at 5.13 Å and all at 5.15 Å", "energy_meV_per_magnetic_atom": -11.7}, {"order": "parallel spins", "energy_meV_per_magnetic_atom": 0}]}, "structure": {"cell": {"a": 3.877, "b": 5.162, "c": 7.792}, "sites": [["Zr", "4i", 0, 0, 0.2965], ["Fe", "2b", 0, 0.5, 0.5], ["Co", "4g", 0, 0.2618, 0]], "relaxed_in": "r²SCAN", "starting_structure": "a calculated one from the Alexandria database"}, "ground_state": {"method": "r²SCAN", "program": "dft", "energy_above_hull_meV_per_atom": 85}, "notes_on_the_results": {"notes": ["By their coarse meshes of k-points, the list's energies can be several meV off.", "Spins are parallel out to 3.88 Å, and opposed in all of the Co–Fe pairs at 4.09 Å and in none at 4.28 Å. The spins form alternating (001) layers, 3.9 Å apart.", "This is the lowest state found from 13 collinear starts. The list's distances and energies, per Fe or Co atom, are from rougher runs with fewer k-points, on the structure relaxed from parallel spins. With the two compared states relaxed and with the full k-points, this state lies 31 meV per Fe or Co atom below parallel spins. The list leaves out further states, from +99 up."]}}